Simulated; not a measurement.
{"formula": "Na2SrThTe4", "space_group": "P2/m", "property": "electric field gradients and quadrupole couplings", "method": {"name": "r²SCAN+rVV10", "program": "dft", "known_error": "In our tests on 74 crystals, 83 quadrupole couplings of various elements lay typically 10% from the measured ones, and within 25% four times in five, though small ones can be far off."}, "notes": ["The gradients are for atoms at rest. Vzz is the tensor's principal value of largest size. A coupling is the size of eQVzz/h, for the isotope's tabulated quadrupole moment Q (Stone, IAEA, INDC(NDS)-0833, 2021). A site's number counts its element's sites in the structure's order.", "Spin–orbit coupling is left out, which can move the gradients at and beside Th and Te. In our tests it moved some heavy elements' by next to nothing, and Bi's in Bi₂Se₃ by over half.", "We haven't compared a gradient at Th with measurement, so the known error doesn't cover it.", "The remaining notes are on the crystal's structure and ground state.", "The gap in r²SCAN+rVV10 is typically 20 to 30% too narrow, by our tests.", "With spin–orbit coupling a gap in r²SCAN+rVV10 is usually too narrow, so it needn't be nearer the real one than the gap without."], "caution": "Some of these results are doubtful; see the notes after them.", "structure": {"cell": {"a": 7.841, "b": 4.602, "c": 7.985, "beta": 109.32}, "sites": [["Na", "1a", 0, 0, 0], ["Na", "1f", 0, 0.5, 0.5], ["Sr", "1e", 0.5, 0.5, 0], ["Th", "1g", 0.5, 0, 0.5], ["Te", "2m", 0.2543, 0, 0.7361], ["Te", "2n", 0.2569, 0.5, 0.2652]], "relaxed_in": "r²SCAN+rVV10", "starting_structure": "a calculated one from the Alexandria database"}, "values": {"sites": {"Na1": {"Vzz_1e21_V_per_m2": -0.156, "asymmetry": 0.26, "Vzz_axis": "towards a neighbouring Te", "isotope": "23Na", "quadrupole_coupling_size_MHz": 0.391, "highest_NQR_line_MHz": 0.198}, "Na2": {"Vzz_1e21_V_per_m2": 0.091, "asymmetry": 0.24, "Vzz_axis": "at 21° to its shortest bond (to Te)", "isotope": "23Na", "quadrupole_coupling_size_MHz": 0.229, "highest_NQR_line_MHz": 0.115}, "Sr": {"Vzz_1e21_V_per_m2": 1.55, "asymmetry": 0.39, "isotope": "87Sr", "quadrupole_coupling_size_MHz": 11.4, "highest_NQR_line_MHz": 1.88}, "Th": {"Vzz_1e21_V_per_m2": -13.4, "asymmetry": 0.48, "isotope": "229Th", "quadrupole_coupling_size_MHz": 1009, "highest_NQR_line_MHz": 291}, "Te1": {"Vzz_1e21_V_per_m2": 2.12, "asymmetry": 0.88}, "Te2": {"Vzz_1e21_V_per_m2": -6.9, "asymmetry": 0.21}}}, "ground_state": {"method": "r²SCAN+rVV10", "program": "dft", "energy_above_hull_meV_per_atom": 21, "magnetic_order": "none"}, "notes_on_the_results": {"notes": ["Where the asymmetry is near 1, Vzz's sign and axis say little."]}, "run_times": {"this_property": ["r²SCAN+rVV10 single point with electric field gradients (8 atoms, 128 k-points): 33 s on 4 vCPUs (Intel Xeon)."]}}